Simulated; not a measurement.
{"material": "amorphous SiO₂/largely crystalline HfO₂ with an oxide layer of 75% Ge and 25% Ti", "family": "dipole layers between amorphous silica and largely crystalline hafnia", "design": {"dopant": "Ge", "codopant": "Ti", "share": 25}, "added_cations_1e14_per_cm2": {"Ge": 5.44, "Ti": 1.81}, "method": "Learned potentials made this structure. NEP89 quenched the two films, and PET-MAD relaxed them, and then, with every mass set to 25 u, melted the middle of the stack at 5000 K, held it at 3200 K for 4.5 ps, cooled it to 1400 K in 9 ps and then to 100 K, and relaxed it. r²SCAN at 500 eV (PAW, Γ point, dipole correction) then relaxed it for up to 12 steps, towards 0.12 eV/Å. Atoms tagged 0 stayed where the potentials put them, and those tagged 2 moved as one body. The undoped stacks' and crystalline oxides' values were calculated beforehand in the DFT code, with the same PAW files. A threshold shift is the vacuum step of a blank, which is the same stack with a layer of HfO₂, less this stack's.", "check_against_measurements": "This method missed its check: for six elements, differences between mean shifts were 0.32 V off, where 0.25 was allowed and predicting no change gives 0.44. That supports a large change's direction, and not its size. The other quantities are unchecked. No measured shift was compared for Ge. Measured with Ti alone, in other stacks: about +0.25 V for 1 nm of its oxide (Maeng et al., Applied Physics Letters 96, 082905, 2010).", "limits": "There is no silicon channel, gate metal or fixed charge, and the layer was put at the interface by hand. The potentials have no explicit long-range electrostatics. PET-MAD's energies favour large dipoles more than r²SCAN's do, so it probably exaggerates differences between layers. The slab's free faces can set its gap. The melt's height is fixed by an assumed volume for each oxide, which the added thickness mostly repeats.", "note": "This is one small glass. Its step scatters from glass to glass by 0.6 to 1.2 V, depending on the layer, so only the mean of many is a prediction. A state's shares are as the DFT code divides it among the atoms, and another division would give other shares.", "zero_of_the_shifts": "The blank only adds HfO₂ to HfO₂, which should shift nothing, yet its vacuum step lies 0.26 ± 0.05 V from that of the stack with no layer, for an unknown cause. So the zero of these shifts is unsure by about that much, and those from the blank were mostly more negative than the measured ones. This layer's mean shift is negative from the blank and positive from the stack with no layer, so the calculation doesn't show which way it moves a threshold.", "threshold_shift_of_all_cells_V": {"mean": -0.03, "standard_error": 0.064, "cells": 124, "mean_from_the_stack_with_no_layer": 0.237}, "r2SCAN": {"vacuum_step_hafnia_less_silica_eV": -1.681, "slab_gap_eV": 3.168, "highest_filled_state_shares": {"Si": 0.0, "O": 0.96, "Hf": 0.04, "Ge": 0.0, "Ti": 0.0}, "lowest_empty_state_shares": {"Si": 0.0, "O": 0.2, "Hf": 0.06, "Ge": 0.0, "Ti": 0.74}, "threshold_shift_V": 0.173, "largest_force_left_eV_per_angstrom": 0.088, "dopants": {"Ge": {"effective_coordination_number": 4.11, "oxygen_bond_angstrom": 1.765, "share_of_its_oxygens_on_Si": 0.16, "share_of_its_oxygens_on_Hf": 0.53}, "Ti": {"effective_coordination_number": 4.37, "oxygen_bond_angstrom": 1.899, "share_of_its_oxygens_on_Si": 0.11, "share_of_its_oxygens_on_Hf": 0.78}}, "Si_O_Si_bridges": 45, "oxygens_on_one_Si": 6, "O_O_bonds": 0}, "structure_from_the_learned_potentials": {"cell_angstrom": [10.5, 10.5, 29.0], "elements": "Si O O O O O O Si O Si O O Si O Si Si O O O O O O O Si O Si Si Si O Si O O Si O Si O O O Si Si O O O O O O Si Si O O O O O O Si Si O O O O O Si Si O O O O Si O Si O Si O Hf Hf O Hf Hf Hf O O Hf Hf O O Hf Hf O Hf O O O O O O O Hf O Hf Hf O O O Hf O O O O O O Hf O O Hf O O O Hf O O O Hf O O O Hf O Hf O O O O O O O Hf Hf O Hf Hf O O O O O Ge O O O O Ge O Ti Ti O O Ge Ge O O O O O O Ge O O Ge", "tags": "000101010101000101100110101010011100000101101001111000110010110010111110122221212221221211212122211112212211221111111222222112211121212112212111111111111111111111111111", "positions_angstrom": [[4.192, 7.309, 6.238], [10.113, 2.678, 6.914], [5.676, 0.878, 5.116], [4.458, 4.438, 12.108], [7.445, 2.252, 6.622], [4.626, 7.048, 12.26], [2.158, 2.069, 6.393], [4.784, 8.623, 11.843], [2.629, 6.923, 6.011], [0.387, 2.609, 13.97], [1.363, 6.406, 8.339], [2.688, 6.103, 10.754], [7.486, 5.762, 8.573], [6.693, 7.176, 8.46], [5.198, 10.013, 5.935], [8.302, 0.334, 9.739], [8.448, 8.192, 6.372], [7.659, 5.462, 10.162], [8.789, 7.434, 11.611], [10.499, 6.681, 5.971], [5.989, 3.708, 5.248], [3.248, 2.848, 10.586], [0.59, 7.657, 10.322], [3.377, 1.341, 7.188], [0.406, 9.311, 12.249], [1.363, 6.176, 6.711], [0.239, 0.377, 11.721], [5.959, 2.256, 5.999], [5.986, 9.595, 12.337], [1.162, 3.162, 7.074], [6.44, 9.789, 6.957], [9.037, 4.798, 12.244], [1.309, 6.261, 9.926], [9.366, 0.207, 10.918], [8.837, 1.728, 7.219], [5.156, 6.067, 5.879], [8.263, 9.516, 8.775], [6.666, 4.734, 7.619], [5.213, 7.354, 9.076], [0.125, 5.0, 12.128], [4.788, 8.552, 5.332], [5.291, 1.782, 11.977], [5.0, 5.94, 9.869], [4.737, 2.256, 7.099], [6.915, 0.598, 10.485], [1.644, 3.34, 8.63], [6.424, 5.077, 6.024], [6.44, 0.644, 12.031], [7.588, 0.994, 13.14], [3.129, 2.301, 13.176], [0.825, 3.86, 13.013], [8.926, 6.031, 7.889], [8.643, 1.626, 8.827], [3.774, 10.405, 6.605], [4.053, 2.826, 11.986], [8.032, 5.955, 11.686], [4.245, 7.67, 7.836], [7.83, 5.786, 5.524], [4.902, 8.533, 10.2], [1.404, 4.589, 6.388], [0.457, 6.529, 12.634], [10.382, 7.83, 11.769], [8.938, 6.659, 6.379], [8.978, 0.225, 6.607], [0.206, 1.27, 13.074], [2.813, 1.052, 8.686], [0.464, 4.996, 10.533], [2.139, 2.124, 9.687], [1.194, 1.205, 10.664], [4.185, 5.816, 11.276], [6.886, 5.994, 12.818], [8.029, 9.513, 7.164], [4.992, 0.402, 15.16], [9.523, 1.554, 23.457], [4.275, 9.387, 22.356], [0.776, 7.948, 23.88], [6.024, 1.552, 23.458], [6.401, 0.085, 16.455], [9.523, 6.803, 23.456], [4.366, 9.339, 20.216], [2.525, 8.271, 22.064], [7.773, 9.39, 22.359], [2.524, 6.8, 23.453], [4.238, 1.674, 19.989], [0.771, 5.508, 23.823], [0.774, 4.137, 22.354], [6.09, 5.349, 19.637], [7.769, 5.51, 23.829], [2.739, 0.276, 19.765], [0.905, 9.679, 20.298], [7.775, 2.702, 23.883], [0.998, 8.074, 16.634], [6.024, 3.023, 22.068], [9.64, 7.803, 14.513], [7.775, 7.952, 23.884], [4.273, 7.949, 23.882], [7.773, 4.14, 22.357], [3.295, 2.173, 17.066], [6.183, 8.978, 19.447], [6.103, 2.014, 19.753], [8.693, 1.858, 19.442], [2.524, 3.02, 22.062], [4.272, 2.699, 23.882], [9.345, 7.169, 18.981], [7.769, 0.261, 23.832], [9.512, 0.301, 21.872], [3.539, 9.267, 12.732], [5.161, 6.083, 17.926], [0.776, 2.699, 23.881], [2.52, 0.296, 21.871], [1.308, 2.28, 17.405], [7.507, 4.728, 15.694], [0.754, 6.683, 19.33], [4.353, 4.13, 17.052], [9.41, 9.042, 18.492], [9.408, 2.932, 14.654], [0.315, 5.495, 15.587], [0.775, 9.387, 22.355], [9.523, 8.275, 22.068], [6.019, 0.3, 21.872], [0.771, 0.258, 23.825], [4.274, 4.138, 22.355], [2.521, 5.546, 21.87], [6.782, 3.495, 13.598], [5.781, 3.514, 18.422], [6.024, 6.8, 23.456], [6.018, 5.549, 21.87], [2.121, 5.312, 19.669], [1.197, 1.532, 19.273], [7.193, 7.115, 19.628], [4.274, 0.258, 23.827], [0.455, 0.498, 16.983], [6.025, 8.273, 22.068], [6.267, 0.442, 18.513], [9.512, 5.55, 21.871], [3.539, 1.724, 15.025], [9.722, 0.073, 19.683], [9.524, 3.024, 22.068], [2.524, 1.551, 23.455], [9.235, 4.803, 16.548], [4.274, 5.507, 23.826], [2.784, 9.861, 17.994], [7.514, 3.919, 20.279], [0.644, 4.071, 20.2], [10.079, 3.302, 17.667], [3.19, 8.743, 14.374], [8.898, 6.905, 16.975], [6.788, 7.174, 15.255], [7.988, 9.63, 15.798], [4.284, 8.34, 15.664], [8.316, 7.969, 15.645], [2.122, 7.373, 14.246], [9.388, 3.551, 19.501], [6.311, 5.07, 14.349], [6.03, 8.585, 17.472], [4.721, 3.284, 15.305], [1.594, 9.704, 16.749], [7.746, 2.268, 14.358], [4.817, 5.663, 15.556], [7.33, 1.767, 15.964], [8.823, 5.121, 18.587], [4.214, 4.862, 20.201], [2.492, 4.47, 17.904], [7.837, 9.715, 20.314], [0.664, 7.142, 15.153], [1.408, 2.446, 15.232], [2.34, 10.132, 15.14], [5.382, 7.18, 16.426]]}, "structure_after_r2SCAN": {"cell_angstrom": [10.5, 10.5, 29.0], "elements": "Si O O O O O O Si O Si O O Si O Si Si O O O O O O O Si O Si Si Si O Si O O Si O Si O O O Si Si O O O O O O Si Si O O O O O O Si Si O O O O O Si Si O O O O Si O Si O Si O Hf Hf O Hf Hf Hf O O Hf Hf O O Hf Hf O Hf O O O O O O O Hf O Hf Hf O O O Hf O O O O O O Hf O O Hf O O O Hf O O O Hf O O O Hf O Hf O O O O O O O Hf Hf O Hf Hf O O O O O Ge O O O O Ge O Ti Ti O O Ge Ge O O O O O O Ge O O Ge", "tags": "000101010101000101100110101010011100000101101001111000110010110010111110122221212221221211212122211112212211221111111222222112211121212112212111111111111111111111111111", "positions_angstrom": [[4.192, 7.309, 6.238], [10.113, 2.678, 6.914], [5.676, 0.878, 5.116], [4.412, 4.514, 12.113], [7.445, 2.252, 6.622], [4.463, 7.155, 12.247], [2.158, 2.069, 6.393], [4.73, 8.707, 11.791], [2.629, 6.923, 6.011], [0.299, 2.719, 13.839], [1.363, 6.406, 8.339], [2.587, 6.069, 10.764], [7.486, 5.762, 8.573], [6.693, 7.176, 8.46], [5.198, 10.013, 5.935], [8.268, 0.34, 9.725], [8.448, 8.192, 6.372], [7.631, 5.437, 10.144], [8.726, 7.502, 11.501], [10.499, 6.681, 5.971], [5.989, 3.708, 5.248], [3.276, 2.905, 10.506], [0.559, 7.731, 10.276], [3.377, 1.341, 7.188], [0.389, 9.37, 12.196], [1.363, 6.176, 6.711], [0.208, 0.432, 11.685], [5.959, 2.256, 5.999], [5.942, 9.644, 12.34], [1.162, 3.162, 7.074], [6.44, 9.789, 6.957], [8.943, 4.922, 12.286], [1.236, 6.307, 9.909], [9.329, 0.243, 10.906], [8.837, 1.728, 7.219], [5.156, 6.067, 5.879], [8.263, 9.516, 8.775], [6.666, 4.734, 7.619], [5.213, 7.354, 9.076], [0.019, 5.09, 12.067], [4.788, 8.552, 5.332], [5.244, 1.825, 11.921], [4.942, 5.976, 9.895], [4.737, 2.256, 7.099], [6.868, 0.602, 10.447], [1.644, 3.34, 8.63], [6.424, 5.077, 6.024], [6.39, 0.687, 11.989], [7.546, 1.083, 13.071], [3.052, 2.396, 13.066], [0.771, 3.926, 12.858], [8.926, 6.031, 7.889], [8.643, 1.626, 8.827], [3.774, 10.405, 6.605], [4.037, 2.896, 11.92], [7.955, 6.035, 11.63], [4.245, 7.67, 7.836], [7.83, 5.786, 5.524], [4.933, 8.569, 10.168], [1.404, 4.589, 6.388], [0.378, 6.61, 12.577], [10.312, 7.912, 11.702], [8.938, 6.659, 6.379], [8.978, 0.225, 6.607], [0.136, 1.333, 13.028], [2.813, 1.052, 8.686], [0.299, 5.093, 10.466], [2.145, 2.14, 9.67], [1.184, 1.254, 10.653], [4.095, 5.887, 11.279], [6.733, 6.111, 12.665], [8.029, 9.513, 7.164], [4.922, 0.665, 15.009], [9.393, 1.954, 23.182], [4.145, 9.788, 22.081], [0.646, 8.349, 23.606], [5.894, 1.953, 23.183], [6.348, 0.357, 16.276], [9.393, 7.204, 23.181], [4.218, 9.698, 19.95], [2.395, 8.671, 21.789], [7.643, 9.791, 22.084], [2.395, 7.201, 23.178], [4.106, 2.028, 19.741], [0.641, 5.908, 23.548], [0.644, 4.537, 22.08], [5.981, 5.699, 19.37], [7.639, 5.91, 23.555], [2.611, 0.621, 19.493], [0.777, 10.032, 20.023], [7.645, 3.103, 23.608], [0.744, 8.426, 16.361], [5.894, 3.423, 21.793], [9.483, 8.024, 14.229], [7.645, 8.352, 23.609], [4.144, 8.349, 23.607], [7.643, 4.54, 22.082], [3.191, 2.532, 16.922], [6.056, 9.33, 19.213], [5.967, 2.354, 19.526], [8.56, 2.222, 19.186], [2.394, 3.421, 21.788], [4.142, 3.1, 23.607], [9.177, 7.51, 18.709], [7.639, 0.661, 23.557], [9.382, 0.702, 21.597], [3.463, 9.456, 12.553], [5.042, 6.434, 17.682], [0.647, 3.099, 23.606], [2.39, 0.697, 21.596], [1.183, 2.655, 17.21], [7.328, 5.0, 15.449], [0.594, 7.04, 19.052], [4.225, 4.481, 16.839], [9.258, 9.375, 18.241], [9.327, 3.098, 14.484], [0.171, 5.772, 15.4], [0.645, 9.787, 22.08], [9.393, 8.675, 21.793], [5.889, 0.7, 21.597], [0.641, 0.658, 23.55], [4.144, 4.538, 22.08], [2.391, 5.946, 21.595], [6.678, 3.583, 13.41], [5.661, 3.861, 18.191], [5.894, 7.201, 23.182], [5.888, 5.95, 21.595], [1.985, 5.707, 19.399], [1.049, 1.887, 19.056], [7.073, 7.469, 19.389], [4.145, 0.658, 23.552], [0.259, 0.849, 16.825], [5.895, 8.674, 21.793], [6.126, 0.779, 18.294], [9.382, 5.95, 21.596], [3.469, 1.973, 14.932], [9.617, 0.433, 19.374], [9.394, 3.425, 21.793], [2.394, 1.952, 23.18], [9.053, 5.12, 16.316], [4.144, 5.907, 23.551], [2.588, 10.214, 17.725], [7.395, 4.273, 20.034], [0.523, 4.454, 19.93], [9.964, 3.673, 17.445], [3.042, 9.021, 14.201], [8.733, 7.212, 16.716], [6.633, 7.535, 14.993], [7.953, 9.942, 15.599], [4.084, 8.62, 15.524], [8.178, 8.273, 15.369], [2.0, 7.642, 14.073], [9.252, 3.905, 19.264], [6.075, 5.136, 14.129], [5.927, 8.906, 17.25], [4.637, 3.588, 15.096], [1.367, 10.039, 16.506], [7.684, 2.428, 14.206], [4.679, 5.947, 15.341], [7.252, 2.061, 15.843], [8.627, 5.449, 18.336], [4.092, 5.233, 19.929], [2.347, 4.835, 17.652], [7.705, 10.099, 20.046], [0.509, 7.405, 14.913], [1.329, 2.653, 15.093], [2.204, 10.44, 14.928], [5.265, 7.49, 16.165]]}, "run_times": ["melt and quench of 2 cells with the learned potential PET-MAD, 64 runs (168 atoms): 2,478 to 6,967 s each on 4 vCPUs (AMD EPYC, Intel Xeon).", "r²SCAN relaxation, 127 runs (168 atoms): 91 to 1,007 s each on 16 vCPUs (AMD EPYC, Intel Xeon).", "HSE06 single point, 4 runs (168 atoms): 656 to 1,028 s each on 16 vCPUs (AMD EPYC, Intel Xeon)."]}